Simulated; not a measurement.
{"reaction": "[SiF₂(OH)₂(H₂O)] + HF ⇌ [SiF₃(OH)(H₂O)₂]", "what": "Exchange of hydroxide, oxide or water for HF, to give Si(IV) with 3 × fluoride, at a net charge of 0", "ligand": {"name": "fluoride", "as_a_neutral_molecule": "HF", "SMILES_without_its_movable_protons,_and_with_its_donors_numbered": "[F-:1]"}, "about": "An equilibrium in water at 25 °C and infinite dilution, of the sort that decides what wet etches, cleans and polishes dissolve and keep in solution. A complex here has one central atom, and is given in its lowest form found, with whatever number of bound waters that has. Ions and ligands are crossed to fill series, so many of these species would really precipitate, polymerise or react further, or form too slowly to be seen, and none of that is considered.", "series": ["Exchange of hydroxide, oxide or water for HF, to give M(IV) with 3 × fluoride, at a net charge of 0", "Exchange of hydroxide, oxide or water for L, with a charge of 0, to give Si(IV) with 3 × L, at a net charge of 0", "Exchange of hydroxide, oxide or water for HF, to give Si(IV) with n × fluoride, at a net charge of 0", "Exchange of hydroxide, oxide or water for HF, to give Si(IV) with 3 × fluoride, at a net charge of q"], "method": {"solvent": "There are two models of the water, both inside a continuum. The fuller one gives each solute 12 explicit outer waters, beyond any that are bound to its centre. The other has no outer waters. The continuum has no hydrogen bonds, and hydrates small or highly charged ions too weakly, so without outer waters a reaction that neutralises charge is often too favourable by many powers of ten.", "structures": "The learned potential OrbMol-v2, with a cheap continuum and corrections from DFT, searched the number of bound waters, the donors, the protons' places, the shape and the conformation. The lowest forms were then relaxed in B3LYP-D4 by PySCF, in C-PCM water with SMD's radii, with def2-SVP on H to F, def2-TZVP on heavier atoms (less the main groups' f functions), and diffuse functions on N, chalcogens and halogens. They were ranked by their free energy in ωB97M-V, the main method, less 8 kJ/mol for each bound water, which is our estimate of its gain from outer waters. The lowest was given outer waters, as were any close second and any likely form with one or two more bound waters, which may last only among outer ones. The lowest of those was then taken, by that method and the potential's vibrations, or by DFT's own where those were in doubt. It's used in every method. The model with no outer waters uses the form from which that cluster was begun, which needn't be its own lowest. Except under its clusters, a species is described below as it is with no outer waters.", "outer_waters": "The learned potential searched about 250 arrangements of the outer waters on that form, and B3LYP-D4 relaxed the whole of the likeliest cluster in which the solute keeps its protons and ligands. Its vibrations are from one-sided differences of DFT's forces, less the potential's estimate of their anharmonic error. A solute X has the chemical potential of X(H₂O)₁₂, less that of (H₂O)₁₂ at a twelfth of the liquid's concentration. One minimum so stands for the liquid's many arrangements. Bound waters may come off as it relaxes, which leaves more than 12 outer ones, and those further ones are subtracted at water's own chemical potential. The solute's conformation isn't searched again among the waters, so it may keep an inner hydrogen bond that they would really open. A free ligand, or an ion with only water's ligands, usually has the mean of two or three independent searches. Any CCSD(T) value with outer waters is ωB97M-V's, plus what CCSD(T) changes in the reaction without them, in which each proton is for this counted as H₃O⁺ less H₂O. There is none if a species has another form among the waters.", "free_energies": "All methods share the terms for nuclear motion: a rigid rotor with B3LYP-D4's unscaled harmonic vibrations, from differences of its forces, with Grimme's free-rotor entropy for modes under about 100 cm⁻¹. Small imaginary wavenumbers, which waters' nearly free turns often give, count as real. The terms include the spin's multiplicity and the symmetry number, which for a complex and its clusters is that of its donors on the nearest ideal polyhedron, halved if it's chiral and its ligand isn't. A linear complex has the whole molecule's, if that is larger. Other forms, conformers and orbital degeneracy aren't counted. Solutes are at 1 mol/L, and water is the pure liquid.", "energies": "Final energies are single points by PySCF, in the def2-TZVPD basis with density fitting, in SMD's continuum of water at 25 °C, with SMD18's radii for Br and I and at least 2 Å for each metal. Elements past Kr have def2's scalar-relativistic core potentials, and there is no other relativity, no spin–orbit coupling and no counterpoise correction. The second continuum is C-PCM, with 1.2 times the van der Waals radii (1.32 Å for H, and at least 2.4 Å for metals) and no surface tensions. The values in a vacuum are on the same structures. There most ions with two or more negative charges don't bind their last electrons, which only the basis holds in. CCSD(T) is a composite estimate of its basis limit in a vacuum, with ωB97M-V's solvation energy added: Hartree–Fock in quadruple zeta, MP2's correlation extrapolated from triple and quadruple zeta (both by PySCF), and Psi4's DLPNO-CCSD(T) less its local MP2 in triple zeta, with its normal cut-offs, but for a tight one on pairs and looser ones on triples. The bases are jun-cc-pV(n+d)Z for H, B to F and Al to Cl, cc-pwCVnZ for the d block, and aug-cc-pwCVnZ less its highest diffuse shell for the heavier p block, with core potentials from Cu on. The d block's outer cores and the heavier p block's d shells are correlated, and other cores are frozen. On 14 small reactions of ours, the local approximation was 0.014 eV (0.6% of their mean size) from canonical CCSD(T) on average, and at most 0.04 eV (3%), and bound every complex a little too weakly.", "water": "With outer waters, a water molecule's chemical potential is the step from (H₂O)₁₂ to (H₂O)₁₃, by the means of about 16 searches of each. Without them, it's that of one molecule in the continuum, at 55.34 mol/L.", "properties": "Charges, spins and Wiberg's bond orders are of ωB97M-V's orbitals in SMD, in intrinsic atomic orbitals that are built on the free atoms' Hartree–Fock orbitals. The frontier levels are that calculation's too, where the lowest empty one is often a diffuse state, and the dipole is about the centre of mass.", "tests": "Of 464 species that were searched again with twice the starts, 13 came out over 14 kJ/mol lower with outer waters, which is 2.5 powers of ten in a constant, and 13 as much higher. The largest fall was 25 kJ/mol. Of 925 searches of outer waters on ions that had several, 1 ended over 25 kJ/mol above their middle one, or the lower of two. Such a stray is left out, but wouldn't be noticed in a complex with a ligand, which nearly always has only one. In 189 reactions with no outer waters, ωB97M-V/def2-QZVPPD was 2.9 kJ/mol from the main method on average (4.2% of their free energies' mean size). In 189 reactions with no outer waters, ωB97M-V by Psi4 was 0.9 kJ/mol from the main method on average (1.3% of their free energies' mean size).", "runs": "The runs below include those on rival forms, whose warnings needn't apply to the forms that are used."}, "results": [{"model": "with 12 outer waters", "equation": "[SiF₂(OH)₂(H₂O)] + HF ⇌ [SiF₃(OH)(H₂O)₂]", "known_error": "We found too few measured constants of this sort to check it. As a rough guide, this is the check of our binding constants. Against 553 binding constants that were measured, or follow from measured constants, ωB97M-V's values with 12 outer waters were 2.5 powers of ten off on average (50% of their mean size), with a mean error of +1.8.", "scatter": "Independent searches of one solute's outer waters scatter by about 6 kJ/mol, which here is a standard deviation of about 1.5 in the value.", "log₁₀ K of exchange": {"ωB97M-V": 4.1, "PBE0-D3(BJ)": 1.6, "r²SCAN-D4": 2.3}, "agreement": "The 3 methods agree in sign, and span 2.5, or 61% of ωB97M-V's value. They share the structures and the model of the water, whose errors aren't in that spread."}, {"model": "with no outer waters", "equation": "[SiF₂(OH)₂] + HF ⇌ [SiF₃(OH)(H₂O)]", "known_error": "We found too few measured constants of this sort to check it. As a rough guide, this is the check of our binding constants. Against 553 binding constants that were measured, or follow from measured constants, ωB97M-V's values with no outer waters were 9.3 powers of ten off on average (185% of their mean size), with a mean error of +9.3.", "log₁₀ K of exchange": {"ωB97M-V": 1.3, "PBE0-D3(BJ)": 0.6, "r²SCAN-D4": 2.0, "LC-ωPBE-D3(BJ)": 0.5, "CCSD(T)": 0.7}, "agreement": "The 5 methods agree in sign, and span 1.5, or 115% of ωB97M-V's value. They share the structures and the model of the water, whose errors aren't in that spread.", "in_another_continuum": {"ωB97M-V in C-PCM": 0.3}}], "free_energy's_parts_kJ_per_mol": {"ωB97M-V energy in a vacuum": -23.5, "ωB97M-V SMD solvation": -26.9, "B3LYP-D4 nuclear motion, with spin and symmetry": 43.3, "total with no outer waters": -7.2, "ωB97M-V change to the model with outer waters": -16.1, "total with 12 outer waters": -23.3}, "species": [{"species": "[SiF₂(OH)₂]", "spin": "singlet", "coordination_number": 4, "shape": "tetrahedral", "bonds_to_the_centre": [{"donor": "F", "B3LYP-D4_lengths_Å": [1.599, 1.599], "ωB97M-V_bond_orders": [0.64, 0.64]}, {"donor": "OH", "B3LYP-D4_lengths_Å": [1.606, 1.606], "ωB97M-V_bond_orders": [0.8, 0.8]}], "ωB97M-V_charges_e": {"Si": 2.09, "F, on average": -0.58, "OH, on average": -0.47}, "most_positive_proton": {"on": "O", "ωB97M-V_charge_e": 0.442, "B3LYP-D4_bond_length_Å": 0.97}, "ωB97M-V_levels_eV": {"highest filled": -12.434, "lowest empty": 0.574}, "ωB97M-V_dipole_D": 0.38, "ωB97M-V_SMD_solvation_energy_kJ_per_mol": -36.4, "CCSD_T1_diagnostic": 0.011, "B3LYP-D4_zero_point_energy_kJ_per_mol": 88.6, "symmetry_number": 2, "searched": {"relaxations by the learned potential": 264, "constitutions ranked by DFT": 8, "forms that DFT began to relax": 6}, "other_forms": [{"form": "[SiF₂(OH)₂(H₂O)]", "spin": "singlet", "shape": "trigonal bipyramidal", "donors": {"F": 2, "OH": 2, "H₂O": 1}, "free_energy_above_it_with_no_outer_waters_kJ_per_mol": {"ωB97M-V": 25.0, "PBE0-D3(BJ)": 28.4, "r²SCAN-D4": 24.2, "LC-ωPBE-D3(BJ)": 27.7}}], "forms_compared_with_outer_waters": {"about": "Each is from its own search, and as DFT left it. Their free energies are by ωB97M-V and the learned potential's vibrations, and are unsure by about 10 kJ/mol. ", "forms": [{"form": "[SiF₂(OH)₂(H₂O)]", "spin": "singlet", "shape": "trigonal bipyramidal", "donors": {"F": 2, "OH": 2, "H₂O": 1}, "free_energy_kJ_per_mol": 0}, {"form": "[SiF₂(OH)₂]", "spin": "singlet", "shape": "tetrahedral", "donors": {"F": 2, "OH": 2}, "free_energy_kJ_per_mol": 7}]}, "its_clusters_with_outer_waters": [{"its_form_in_this_cluster": {"form": "[SiF₂(OH)₂(H₂O)]", "spin": "singlet", "shape": "trigonal bipyramidal", "donors": {"F": 2, "OH": 2, "H₂O": 1}}, "hydrogen_bonds_given_to_the_outer_waters": 4, "hydrogen_bonds_taken_from_them": 4, "ωB97M-V_charge_on_them_e": 0.19, "B3LYP-D4_bonds_to_the_centre_Å": {"F": [1.633, 1.709], "OH": [1.647, 1.658], "H₂O": [1.851]}, "ωB97M-V_chemical_potential_less_that_with_no_outer_waters_kJ_per_mol": 11.1}]}, {"species": "HF", "spin": "singlet", "most_positive_proton": {"on": "F", "ωB97M-V_charge_e": 0.511, "B3LYP-D4_bond_length_Å": 0.936}, "ωB97M-V_most_negative_donor's_charge_e": -0.51, "ωB97M-V_levels_eV": {"highest filled": -14.327, "lowest empty": 2.126}, "ωB97M-V_dipole_D": 2.17, "ωB97M-V_SMD_solvation_energy_kJ_per_mol": -17.9, "CCSD_T1_diagnostic": 0.01, "B3LYP-D4_zero_point_energy_kJ_per_mol": 23.4, "symmetry_number": 1, "searched": {"relaxations by the learned potential": 88, "constitutions ranked by DFT": 1, "forms that DFT began to relax": 1}, "its_clusters_with_outer_waters": [{"hydrogen_bonds_given_to_the_outer_waters": 1, "hydrogen_bonds_taken_from_them": 2, "ωB97M-V_charge_on_them_e": 0.17, "ωB97M-V_chemical_potential_less_that_with_no_outer_waters_kJ_per_mol": -12.1}, {"hydrogen_bonds_given_to_the_outer_waters": 1, "hydrogen_bonds_taken_from_them": 1, "ωB97M-V_charge_on_them_e": 0.16, "ωB97M-V_chemical_potential_less_that_with_no_outer_waters_kJ_per_mol": -9.1}, {"hydrogen_bonds_given_to_the_outer_waters": 1, "hydrogen_bonds_taken_from_them": 2, "ωB97M-V_charge_on_them_e": 0.17, "ωB97M-V_chemical_potential_less_that_with_no_outer_waters_kJ_per_mol": -8.6}]}, {"species": "[SiF₃(OH)(H₂O)]", "spin": "singlet", "coordination_number": 5, "shape": "trigonal bipyramidal", "opposite_each_other": ["F and H₂O"], "bonds_to_the_centre": [{"donor": "F", "B3LYP-D4_lengths_Å": [1.609, 1.61, 1.635], "ωB97M-V_bond_orders": [0.62, 0.62, 0.58]}, {"donor": "OH", "B3LYP-D4_lengths_Å": [1.624], "ωB97M-V_bond_orders": [0.78]}, {"donor": "H₂O", "B3LYP-D4_lengths_Å": [2.078], "ωB97M-V_bond_orders": [0.3]}], "ωB97M-V_charges_e": {"Si": 2.07, "F, on average": -0.6, "OH": -0.48, "H₂O": 0.2}, "most_positive_proton": {"on": "O", "ωB97M-V_charge_e": 0.447, "B3LYP-D4_bond_length_Å": 0.974}, "ωB97M-V_levels_eV": {"highest filled": -12.502, "lowest empty": 0.61}, "ωB97M-V_dipole_D": 8.88, "ωB97M-V_SMD_solvation_energy_kJ_per_mol": -81.2, "CCSD_T1_diagnostic": 0.0109, "B3LYP-D4_zero_point_energy_kJ_per_mol": 127.4, "symmetry_number": 1, "searched": {"relaxations by the learned potential": 352, "constitutions ranked by DFT": 8, "forms that DFT began to relax": 9}, "other_forms": [{"form": "[SiF₃(OH)]", "spin": "singlet", "shape": "tetrahedral", "donors": {"F": 3, "OH": 1}, "free_energy_above_it_with_no_outer_waters_kJ_per_mol": {"ωB97M-V": -10.6, "PBE0-D3(BJ)": -13.8, "r²SCAN-D4": -9.6, "LC-ωPBE-D3(BJ)": -13.1}}, {"form": "[SiF₃(OH)(H₂O)₂]", "spin": "singlet", "shape": "octahedral", "donors": {"F": 3, "H₂O": 2, "OH": 1}, "free_energy_above_it_with_no_outer_waters_kJ_per_mol": {"ωB97M-V": 21.0, "PBE0-D3(BJ)": 25.7, "r²SCAN-D4": 20.7, "LC-ωPBE-D3(BJ)": 22.8}}], "B3LYP-D4_harmonic_wavenumbers_cm⁻¹": "126 142 167 194 318 325 382 393 407 430 548 712 724 751 881 888 978 1604 3720 3789 3816", "B3LYP-D4_atoms_Å": "Si 0.000 0.000 0.000; F -0.821 -1.301 0.472; F -0.808 1.059 0.948; F 1.426 0.188 0.723; O -0.314 0.751 -1.405; O 0.992 -1.427 -1.140; H -0.032 0.344 -2.237; H 1.847 -1.170 -1.530; H 1.152 -2.274 -0.687", "forms_compared_with_outer_waters": {"about": "Each is from its own search, and as DFT left it. Their free energies are by ωB97M-V and the learned potential's vibrations, and are unsure by about 10 kJ/mol. ", "forms": [{"form": "[SiF₃(OH)(H₂O)₂]", "spin": "singlet", "shape": "octahedral", "donors": {"F": 3, "OH": 1, "H₂O": 2}, "free_energy_kJ_per_mol": 0}, {"form": "[SiF₃(OH)(H₂O)]", "spin": "singlet", "shape": "trigonal bipyramidal", "donors": {"F": 3, "OH": 1, "H₂O": 1}, "free_energy_kJ_per_mol": 1}, {"form": "[SiF₃(OH)]", "spin": "singlet", "shape": "tetrahedral", "donors": {"F": 3, "OH": 1}, "free_energy_kJ_per_mol": 25}]}, "its_clusters_with_outer_waters": [{"its_form_in_this_cluster": {"form": "[SiF₃(OH)(H₂O)₂]", "spin": "singlet", "shape": "octahedral", "donors": {"F": 3, "OH": 1, "H₂O": 2}}, "hydrogen_bonds_given_to_the_outer_waters": 5, "hydrogen_bonds_taken_from_them": 3, "ωB97M-V_charge_on_them_e": 0.3, "B3LYP-D4_bonds_to_the_centre_Å": {"F": [1.682, 1.704, 1.707], "OH": [1.7], "H₂O": [1.844, 1.891]}, "ωB97M-V_chemical_potential_less_that_with_no_outer_waters_kJ_per_mol": -14.9}], "the_first_cluster's_B3LYP-D4_atoms_Å": "Si 0.000 0.000 0.000; F 1.262 0.521 0.982; F -0.340 -1.249 1.113; F 1.064 -0.988 -0.892; O -1.344 -0.363 -0.976; O 0.417 1.417 -1.104; O -1.106 1.151 1.014; H -2.067 -0.864 -0.538; H -0.307 1.828 -1.680; H 0.914 2.191 -0.665; H -0.668 1.889 1.536; H -1.885 1.540 0.521; O 0.356 -0.955 3.744; H -0.433 -1.202 4.250; H 0.095 -1.053 2.803; O -1.456 2.502 -2.575; H -1.627 1.698 -3.118; H -2.156 2.493 -1.883; O -3.137 2.205 -0.376; H -3.837 1.566 -0.670; H -3.607 2.954 0.021; O -3.561 -1.631 0.076; H -4.162 -0.958 -0.325; H -3.643 -1.504 1.033; O 0.109 3.065 2.372; H -0.454 3.743 2.774; H 0.542 2.577 3.127; O -1.663 -0.084 -3.566; H -1.568 -0.235 -2.581; H -0.811 -0.422 -3.912; O -4.912 0.349 -1.269; H -4.763 0.136 -2.230; H -5.862 0.518 -1.175; O -4.351 -0.246 -3.853; H -3.361 -0.276 -3.863; H -4.634 -1.145 -4.082; O 0.980 -1.113 -3.677; H 1.673 -0.521 -4.005; H 1.040 -1.049 -2.701; O 1.588 3.431 0.043; H 1.130 3.420 0.913; H 2.516 3.160 0.237; O 1.205 1.585 4.321; H 0.914 0.660 4.115; H 2.173 1.560 4.278; O 4.162 2.535 0.504; H 4.742 3.124 1.011; H 4.112 1.724 1.036"}], "run_times": ["a search by a learned potential (OrbMol-v2, with a cheap continuum), with single points by B3LYP-D4 in C-PCM water in PySCF, 4 runs (2 to 13 atoms): 18 to 101 s each on 8 vCPUs (AMD EPYC, Intel Xeon).", "relaxation of the likeliest forms by B3LYP-D4 in C-PCM water, in PySCF, 6 runs (2 to 12 atoms): 16 to 251 s each on 4 vCPUs (AMD EPYC, Intel Xeon).", "a search by a learned potential (OrbMol-v2, with a cheap continuum), with single points and forces by B3LYP-D4 in C-PCM water in PySCF, 2 runs (12 to 13 atoms): 104 to 117 s each on 8 vCPUs (AMD EPYC).", "vibrations by B3LYP-D4 in C-PCM water, in PySCF, 7 runs (2 to 12 atoms): 5 to 336 s each on 4 vCPUs (AMD EPYC).", "def2-TZVPD single points in PySCF, in four functionals in SMD water, and in ωB97M-V also in C-PCM and a vacuum, 13 runs (2 to 12 atoms): 9 to 190 s each on 4 vCPUs (AMD EPYC, Intel Xeon).", "a search for forms with more bound waters by a learned potential (OrbMol-v2, with a cheap continuum), with single points by B3LYP-D4 in C-PCM water in PySCF, 2 runs (12 to 13 atoms): 25 to 30 s each on 8 vCPUs (AMD EPYC, Intel Xeon).", "a search of outer waters by a learned potential (OrbMol-v2, with a cheap continuum), 9 runs (38 to 48 atoms): 374 to 857 s each on 32 vCPUs (AMD EPYC, Intel Xeon).", "relaxation with outer waters by B3LYP-D4 in C-PCM water, in PySCF, 9 runs (38 to 48 atoms): 313 to 1,801 s each on 16 vCPUs (AMD EPYC, Intel Xeon).", "def2-TZVPD single points in PySCF, in three functionals in SMD water, 6 runs (42 to 48 atoms): 509 to 904 s each on 16 vCPUs (AMD EPYC, Intel Xeon).", "vibrations with outer waters by B3LYP-D4 in C-PCM water, in PySCF, 6 runs (38 to 48 atoms): 856 to 1,767 s each on 32 vCPUs (AMD EPYC, Intel Xeon).", "def2-TZVPD single points in PySCF, in three functionals in SMD water, 3 runs (38 atoms): 551 to 857 s each on 8 vCPUs (AMD EPYC, Intel Xeon)."]}